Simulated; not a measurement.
{"material": "amorphous In₈₁Zn₁₉ oxide", "family": "amorphous oxide semiconductors", "design": {"base": "In", "second": "Zn", "second_percent": 19, "third": null, "third_percent": 0, "fourth": null, "fourth_percent": 0}, "nominal_atomic_percent": {"In": 33.68, "O": 58.42, "Zn": 7.9}, "method": "One cell of this glass, which learned potentials quenched from the melt and DFT then relaxed. One cell's values scatter about the glass's. Springs kept the hot anions from pairing. So fast a quench leaves more disorder than a real glass has, and the composition may really crystallise or unmix. VASP then calculated the cells in r²SCAN+rVV10 at one k-point, without spin. A cell counts as relaxed if no force is over 0.15 eV/Å. A learned potential proposes how the ions follow a strain or a field, and directions in which it slides are pinned. That can leave one cell's modulus a fifth too high. The moduli are Voigt's averages, an upper bound. Neighbours are counted within 1.32 times the cation's usual distance to its three nearest anions, and their means are over the cations. The mean bond length averages each kind of bond's median. The formation energy is from the elements' crystals and molecules, whose runs had their own cutoff and k-meshes, with no correction. The electrons' responses are plain r²SCAN's. ε∞ is from our DFT code, by perturbation theory on a 3×3×3 mesh, with the cells as VASP had relaxed them. The ions' part of κ is VASP's, with Born charges from a finite field at one k-point. The spectrum is VASP's, of independent electrons on a 3×3×3 mesh, with the empty bands raised by HSE06's shift. Tauc's line is fitted where α is 30,000 to 200,000 per cm, and no gap is given where it ends well below the cells' lowest transitions. The index is at 633 nm, from our DFT code's ε∞, with that spectrum's dispersion.", "check_against_measurements": {"summary": "Against measurements on dense films and bulk glasses of oxides and oxynitrides, this method's mean error, and its root-mean-square error in a change, were: density 1% low and 5% (45 cases); Young's modulus 18% low and 21% (29 cases); index 1% high and 3% (34 cases); dielectric constant κ 3% low and 37% (76 cases); Tauc gap 13% low and 23% (31 cases, and 1 with no value). Over amorphous materials of all sorts, they were 1% high and 2% for 50 bond lengths, and 1% high and 13% for 53 coordination numbers. No formation energy or thermal conductivity was compared. Those cases had ε∞ from VASP's finite field at one k-point, so the index and κ with our DFT code's ε∞ haven't been compared with measurements.", "properties": {"density": {"bar": "met", "least_change_taken_as_resolved": "12%"}, "Young's modulus": {"bar": "missed, with an error in a change of 21% (23% among films), against a bar of 11% and 64% for predicting no change", "least_change_taken_as_resolved": "26%"}, "refractive index": {"bar": "missed, with an error in a change of 4.1% among films, against a bar of 3.5% and 19% for predicting no change", "least_change_taken_as_resolved": "7%"}, "dielectric constant κ": {"bar": "missed, with an error in a change of 37% (45% among films), against a bar of 15% and 90% for predicting no change", "least_change_taken_as_resolved": "57%"}, "mean bond length": {"bar": "missed, with an error in a change of 2.7% among films, against a bar of 2% and 22% for predicting no change", "least_change_taken_as_resolved": "4%"}, "mean coordination number": {"bar": "missed, with an error in a change of 13% (15% among films), against a bar of 10% and 69% for predicting no change", "least_change_taken_as_resolved": "17%"}}}, "atoms_in_the_cell": {"In": 34, "O": 59, "Zn": 8}, "density_g_per_cm3": 6.868, "youngs_modulus_gpa": 122.865, "mean_coordination": 5.5, "mean_bond_length_angstrom": 2.144, "formation_energy_ev_per_atom": -1.765, "static_dielectric_constant": 15.035, "refractive_index": 2.216, "bulk_modulus_gpa": 126.639, "shear_modulus_gpa": 45.903, "electronic_dielectric_constant": 4.581, "hse06_gap_between_levels_at_gamma_ev": 2.135, "failures": [], "structure_from_the_learned_potential": {"cubic_cell_side_angstrom": 10.943, "positions_angstrom": {"In": [[0.548, 6.701, 6.101], [6.815, 7.196, 6.483], [0.342, 3.226, 8.628], [9.211, 4.555, 5.642], [9.048, 4.999, 0.565], [5.025, 8.51, 9.85], [2.613, 10.901, 10.067], [8.589, 1.782, 2.237], [7.274, 10.417, 7.429], [3.683, 7.041, 4.158], [2.196, 8.735, 1.494], [8.179, 2.482, 8.439], [6.124, 5.26, 9.107], [3.892, 3.167, 3.255], [2.103, 6.569, 8.921], [4.961, 1.842, 8.421], [10.543, 9.594, 8.096], [9.641, 6.011, 8.572], [3.237, 3.131, 10.846], [4.295, 5.868, 1.106], [10.228, 1.164, 5.453], [0.018, 1.075, 0.092], [9.884, 7.21, 2.896], [1.296, 5.521, 0.784], [1.308, 9.451, 4.834], [3.906, 8.992, 6.931], [7.456, 9.861, 4.364], [2.078, 3.845, 5.924], [5.122, 0.168, 1.285], [6.733, 4.88, 3.136], [6.816, 8.036, 1.844], [5.287, 4.217, 6.03], [0.409, 3.641, 3.169], [4.464, 10.379, 4.265]], "O": [[9.64, 2.978, 4.4], [9.354, 7.072, 10.526], [6.028, 0.08, 5.584], [8.334, 0.76, 4.013], [2.925, 9.096, 3.418], [3.274, 8.226, 8.734], [2.005, 2.532, 4.098], [6.856, 1.285, 0.952], [10.803, 4.816, 10.121], [4.187, 1.267, 10.714], [7.203, 5.383, 5.165], [3.726, 2.769, 6.795], [1.673, 2.088, 9.87], [5.065, 3.993, 1.642], [0.079, 8.597, 1.742], [0.227, 10.421, 6.403], [9.87, 1.828, 9.434], [1.439, 5.056, 7.622], [3.673, 4.895, 4.702], [6.775, 9.173, 0.047], [2.979, 5.218, 10.403], [9.283, 0.097, 0.947], [7.982, 8.904, 6.101], [5.443, 6.638, 2.775], [6.797, 0.863, 9.013], [8.077, 6.328, 2.079], [5.103, 8.227, 5.285], [0.518, 4.917, 4.93], [5.082, 3.515, 9.736], [8.521, 8.861, 2.893], [1.52, 7.413, 10.795], [5.816, 8.951, 7.974], [0.856, 2.22, 6.752], [5.259, 5.868, 7.301], [7.878, 3.701, 1.821], [8.682, 9.748, 8.959], [9.473, 3.999, 7.667], [3.586, 0.185, 8.217], [3.955, 1.01, 2.881], [10.618, 5.375, 2.08], [10.536, 2.421, 1.687], [5.9, 9.779, 2.8], [6.484, 2.915, 7.18], [7.598, 6.686, 8.459], [2.263, 3.763, 1.703], [2.7, 6.67, 2.19], [5.885, 3.119, 4.253], [9.45, 6.404, 6.465], [1.67, 0.061, 1.138], [0.255, 7.553, 8.158], [5.622, 6.661, 10.671], [0.299, 0.106, 3.759], [8.509, 1.145, 6.698], [10.923, 7.903, 4.488], [7.709, 4.118, 10.024], [3.888, 9.509, 0.37], [0.601, 10.1, 9.847], [2.974, 10.522, 5.716], [2.404, 7.691, 5.85]], "Zn": [[6.431, 3.1, 0.356], [1.87, 0.946, 2.843], [7.92, 8.12, 9.742], [10.777, 8.398, 10.741], [2.444, 1.076, 6.845], [7.011, 1.8, 5.351], [7.816, 10.942, 10.569], [10.067, 10.137, 2.473]]}}, "structure_relaxed_by_dft": {"cubic_cell_side_angstrom": 10.91, "positions_angstrom": {"In": [[0.553, 6.678, 6.08], [6.794, 7.186, 6.471], [0.338, 3.214, 8.602], [9.172, 4.541, 5.609], [9.022, 4.976, 0.564], [5.011, 8.474, 9.822], [2.606, 10.827, 10.019], [8.567, 1.768, 2.233], [7.252, 10.393, 7.417], [3.682, 7.034, 4.149], [2.177, 8.705, 1.492], [8.15, 2.486, 8.424], [6.097, 5.23, 9.071], [3.885, 3.149, 3.245], [2.098, 6.568, 8.883], [4.943, 1.829, 8.394], [10.488, 9.561, 8.054], [9.608, 5.993, 8.536], [3.217, 3.114, 10.803], [4.277, 5.857, 1.106], [10.197, 1.166, 5.428], [0.022, 1.052, 0.087], [9.852, 7.172, 2.908], [1.288, 5.517, 0.773], [1.314, 9.433, 4.826], [3.909, 8.997, 6.913], [7.43, 9.824, 4.369], [2.07, 3.839, 5.9], [5.117, 0.15, 1.259], [6.706, 4.861, 3.122], [6.8, 8.01, 1.846], [5.266, 4.221, 6.015], [0.415, 3.621, 3.143], [4.459, 10.366, 4.242]], "O": [[9.6, 2.969, 4.36], [9.321, 7.032, 10.501], [6.005, 0.095, 5.59], [8.333, 0.738, 4.008], [2.927, 9.077, 3.404], [3.253, 8.234, 8.712], [2.003, 2.514, 4.094], [6.838, 1.279, 0.962], [10.78, 4.795, 10.087], [4.165, 1.245, 10.663], [7.163, 5.378, 5.152], [3.709, 2.771, 6.794], [1.672, 2.067, 9.819], [5.066, 3.995, 1.656], [0.071, 8.55, 1.748], [0.253, 10.412, 6.394], [9.834, 1.811, 9.408], [1.431, 5.05, 7.589], [3.663, 4.884, 4.678], [6.744, 9.154, 0.059], [2.976, 5.206, 10.358], [9.263, 0.078, 0.953], [7.99, 8.885, 6.105], [5.418, 6.63, 2.773], [6.767, 0.864, 8.991], [8.043, 6.298, 2.077], [5.114, 8.222, 5.266], [0.513, 4.904, 4.894], [5.065, 3.498, 9.718], [8.493, 8.813, 2.911], [1.506, 7.403, 10.752], [5.812, 8.917, 7.954], [0.84, 2.228, 6.726], [5.213, 5.874, 7.286], [7.863, 3.682, 1.824], [8.646, 9.711, 8.952], [9.45, 3.987, 7.631], [3.585, 0.16, 8.173], [3.961, 1.017, 2.853], [10.585, 5.357, 2.074], [10.503, 2.423, 1.653], [5.892, 9.754, 2.791], [6.465, 2.946, 7.18], [7.568, 6.654, 8.431], [2.262, 3.747, 1.697], [2.674, 6.645, 2.195], [5.87, 3.101, 4.249], [9.412, 6.392, 6.422], [1.664, 0.036, 1.128], [0.245, 7.535, 8.122], [5.614, 6.633, 10.637], [0.303, 0.116, 3.753], [8.49, 1.15, 6.686], [10.895, 7.892, 4.487], [7.694, 4.105, 9.988], [3.879, 9.462, 0.377], [0.589, 10.07, 9.801], [2.971, 10.513, 5.683], [2.414, 7.675, 5.845]], "Zn": [[6.415, 3.089, 0.361], [1.884, 0.925, 2.831], [7.883, 8.082, 9.726], [10.719, 8.392, 10.71], [2.415, 1.072, 6.825], [6.999, 1.807, 5.34], [7.809, 10.909, 10.536], [10.03, 10.094, 2.489]]}}, "run_times": ["melt and quench on the learned potential PET-MAD-S 1.6, 3 runs (101 atoms): 2,633 to 3,826 s each on 16 vCPUs (Intel Xeon).", "r²SCAN response to a field in our DFT code, 4 runs (101 atoms): 28 to 34 s each on one H100."]}